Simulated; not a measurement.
{"formula": "CoO", "space_group": "R-3m", "property": "dielectric response", "method": {"name": "r²SCAN+U (U = 2.3 eV on Co) finite displacements for the vibrations and the Born charges, by forces and Berry phases, and HSE06 perturbation theory for the electronic permittivity, at 0 K, in its magnetic order", "program": "dft", "known_error": "In our tests of this method on magnetic insulators in which HSE06 gave a value, most of them with a U, the electronic permittivity was typically 5% from the measured one (12 crystals, whose mean errors reached 10%), and the static one typically 7% (15, many measured at room temperature, whose mean errors reached 21%)."}, "notes": ["Perturbation theory here doesn't take r²SCAN with spin, so the electronic permittivity is HSE06's, on the same structure.", "The indices and the reflectance, at normal incidence, hold well below the gap and above the vibrations, and the polarisability is by Clausius and Mossotti's relation. A single permittivity is a mean over directions, and the single index and the reflectance follow from the mean electronic permittivity. The principal indices are listed lowest first, and the birefringence is their spread.", "Tensors have x along a and y in the plane of a and b, and a Born tensor is that of the atom at its site's listed position, with a row for each direction of the field.", "The listed frequencies are harmonic, at Γ and transverse, with each degenerate set given once. Stability away from Γ wasn't calculated.", "The remaining notes are on the crystal's structure and ground state.", "In our tests on oxides, the gap in r²SCAN with a U missed measured ones by 0.5 eV on average, and was about as often too wide as too narrow.", "r²SCAN+U can choose the wrong magnetic order, or give one to a crystal that really has none.", "With a U, an order of the d orbitals can distort a crystal far more than it really does."], "caution": "The crystal's structure or ground state is in some doubt; see the notes after the results.", "structure": {"cell": {"a": 3.025, "c": 7.321}, "sites": [["Co", "3a", 0, 0, 0], ["O", "3b", 0, 0, 0.5]], "relaxed_in": "r²SCAN+U (U = 2.3 eV on Co)", "starting_structure": "a measured one from the Crystallography Open Database"}, "values": {"static_permittivity": 13.7, "electronic_permittivity": 4.91, "ionic_permittivity": 8.75, "refractive_index": 2.22, "principal_refractive_indices": [2.208, 2.22, 2.22], "birefringence": 0.012, "reflectance_below_the_gap": 0.143, "electronic_polarisability_Å3_per_formula_unit": 2.61, "static_permittivity_tensor": [[12.1, 0, 0], [0, 12.1, 0], [0, 0, 16.9]], "electronic_permittivity_tensor": [[4.93, 0, 0], [0, 4.93, 0], [0, 0, 4.88]], "born_charges_e": [{"site": "Co", "mean": 2.26, "tensor": [[2.2, 0, 0], [0, 2.2, 0], [0, 0, 2.36]]}, {"site": "O", "mean": -2.26, "tensor": [[-2.2, 0, 0], [0, -2.2, 0], [0, 0, -2.36]]}], "infrared_active_frequencies_cm-1": [306, 371], "permittivity_that_each_adds": [4.0, 4.75], "other_optical_frequencies_cm-1": [], "highest_polar_longitudinal_frequency_cm-1": 581}, "measured": ["The measured highest infrared-active phonon that isn't an LO mode is 336 cm⁻¹, at room temperature, by infrared reflectivity, on a single crystal (Kant et al., arXiv:0809.0997, 2008).", "The measured static permittivity is 12.9, at 298 K, by dielectric spectroscopy, on a single crystal (Rao and Smakula, Journal of Applied Physics, 1965).", "The measured electronic permittivity is 5, at room temperature, by infrared reflectivity, on a single crystal (Kant et al., arXiv:0809.0997, 2008).", "A measured frequency includes anharmonicity, which a harmonic one leaves out, and a mode that the measurement doesn't see can lie higher.", "A static permittivity can change greatly with temperature where a phonon is soft.", "Measured on CoO (Fm-3m): electronic permittivity 5.3 (295 K).", "Measured on CoO (rocksalt, paramagnetic, Fm-3m): electronic permittivity 5 (single crystal, 300 K, infrared reflectivity fit up to 2000 cm-1).", "Measured on CoO (Fm-3m): electronic permittivity 5.3 (experimental column of Table I).", "Measured on CoO (Fm-3m): highest zone-centre phonon 335.2 cm⁻¹ (295 K, infrared reflectivity).", "Measured on CoO (rocksalt, paramagnetic, Fm-3m): highest zone-centre phonon 335.7 cm⁻¹ (single crystal, 295 K, infrared reflectivity).", "Measured on CoO (Fm-3m): refractive index 2.3 (at 589 nm).", "Measured on CoO (B1, Fm-3m): refractive index 2.33 (at 589 nm).", "Measured on CoO (rock salt, Fm-3m): static permittivity 13 (298 K, independent of frequency).", "Measured on CoO (phase not stated): static permittivity 12.9 (298 K, 100 Hz to 10 GHz).", "Measured on CoO (phase not stated): static permittivity 12.9 (single crystal, 300 K, 100 Hz to 100 MHz).", "Measured on CoO (Fm-3m): zone-centre LO phonon 546 cm⁻¹.", "Measured on CoO (rock-salt, Fm-3m): zone-centre LO phonon 520 cm⁻¹ (neutron scattering)."], "ground_state": {"method": "r²SCAN+U", "program": "dft", "energy_above_hull_meV_per_atom": 0, "magnetic_order": "antiferromagnetic"}, "notes_on_the_results": {"notes": ["Of the 8.75 that the ions add to the mean permittivity, 4.75 comes from the vibration at 371 cm⁻¹ (kinetic energy 79% O and 21% Co) and 4.00 from that at 306 cm⁻¹ (79% O and 21% Co). The polar vibrations' mean frequency, weighted by what each adds and taken over inverse squares, is 337 cm⁻¹.", "The lowest optical vibration's kinetic energy is 79% O and 21% Co, and the highest one's 79% O and 21% Co.", "The structure's symmetry forbids piezoelectricity.", "For comparison, the crystal was relaxed again and calculated wholly in PBEsol, with a U of 3.32 eV on Co. Its volume there is 1.8% smaller, and its space group is Fm-3m. Its gap on the k-mesh is then 2.19 eV. That gives a mean electronic permittivity of 6.57 and a static one of 15.5, with the lowest vibration at 345 cm⁻¹. That relaxation, and any run in PBEsol with phonons or Berry phases, count in this record's times, but not in its values.", "The remaining notes are on the crystal's structure and ground state.", "The crystal's structure is within 0.1 Å of space group Fm-3m.", "The crystal's relaxation began in space group Fm-3m with 2 atoms in the primitive cell, and didn't keep that symmetry.", "The lowest calculated mixture of competing phases rests on the fitted energy of Co, with which that metal's compounds are usually off by 0.1 eV for each of its atoms, and seldom by over 0.3. Alloys and other metal-rich compounds of Co are left out in r²SCAN+U, and one of them might lower the mixture."]}, "run_times": {"this_property": ["r²SCAN+U finite-difference Γ-point phonons with their ground state (4 atoms, 256 k-points, spin-polarised): 39 s on 4 vCPUs (Intel Xeon).", "r²SCAN+U single point with Berry-phase polarisation, 3 runs (4 atoms, 8×8×8 k-mesh, spin-polarised): 7 to 21 s each on 4 vCPUs (Intel Xeon), summing to 48 s.", "HSE06 single point (4 atoms, 64 k-points, spin-polarised): 17 s on 16 vCPUs (Intel Xeon).", "HSE06 DFPT permittivity and Born charges with their ground state (4 atoms, 64 k-points, 128-point k-mesh for the field's response in a reduced basis, 1,536-point k-mesh for the sum of the electric susceptibility, 48-point k-mesh for the exact exchange in that response, spin-polarised): 6.5 min on 16 vCPUs (Intel Xeon).", "PBEsol+U single point, 5 runs (4 atoms, spin-polarised): from 5 s (256 k-points) to 11 s (1,323 k-points) on 4 vCPUs (AMD EPYC), summing to 35 s.", "PBEsol+U search for the lowest filling of the orbitals, 2 runs (4 atoms, 64 k-points, spin-polarised, light settings): 2 to 8 s each on 4 vCPUs (AMD EPYC).", "PBEsol+U relaxation (4 atoms, 256 k-points, spin-polarised, 5 steps): 11 s on 4 vCPUs (AMD EPYC).", "PBEsol+U single point with band energies, 3 runs (4 atoms, 1,323 k-points, spin-polarised): from 10 s (bands at 17 k-points) to 13 s (bands at 156 k-points) on 4 vCPUs (AMD EPYC), summing to 33 s.", "PBEsol+U DFPT Γ-point phonons, permittivity and Born charges with their ground state (4 atoms, 392 k-points, further k-points of its own for the field's response, spin-polarised): 60 s on 4 vCPUs (Intel Xeon).", "Together these used 2.1 vCPU-hours."]}}